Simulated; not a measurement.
{"material": "amorphous SiO₂/largely crystalline HfO₂ with an oxide layer of 50% Ca and 50% Ce, at 10.9×10¹⁴ cations/cm²", "family": "thinner and thicker dipole layers between amorphous silica and largely crystalline hafnia", "design": {"dopant": "Ca", "codopant": "Ce", "share": 50, "cations": 12}, "added_cations_1e14_per_cm2": {"Ca": 5.44, "Ce": 5.44}, "method": "Learned potentials made this structure. NEP89 quenched the two films, and PET-MAD relaxed them, and then, with every mass set to 25 u, melted the middle of the stack at 5000 K, held it at 3200 K for 4.5 ps, cooled it to 1400 K in 9 ps and then to 100 K, and relaxed it. r²SCAN at 500 eV (PAW, Γ point, dipole correction) then relaxed it for up to 12 steps, towards 0.12 eV/Å. Atoms tagged 0 stayed where the potentials put them, and those tagged 2 moved as one body. The undoped stacks' and crystalline oxides' values were calculated beforehand in the DFT code, with the same PAW files. A threshold shift is the vacuum step of a blank, which is the same stack with a layer of HfO₂, less this stack's. The blank's layer has as many cations as this one. What HSE06 adds to the blank is taken from a blank with eight. No cell was tested for whether bonds still join the silica to the hafnia.", "check_against_measurements": "At this dose the method failed its check. With La, Al and Y, mean shifts from the blank were 0.37 V off, where predicting no shift gives 0.29, though the three came out in the measured order. From the stack with no layer, which wasn't the check's zero, they were 0.20 V off. The measured values were interpolated or scaled from other doses, and the other elements and quantities are unchecked at this one. No measured shift was compared for Ca. No measured shift was compared for Ce.", "limits": "There is no silicon channel, gate metal or fixed charge, and the layer was put at the interface by hand. The potentials have no explicit long-range electrostatics. PET-MAD's energies favour large dipoles more than r²SCAN's do, so it probably exaggerates differences between layers. The slab's free faces can set its gap. The melt's height is fixed by an assumed volume for each oxide, which the added thickness mostly repeats.", "note": "This is one small glass. Its step scatters from glass to glass by 0.6 to 1.2 V, depending on the layer, so only the mean of many is a prediction. A state's shares are as the DFT code divides it among the atoms, and another division would give other shares.", "zero_of_the_shifts": "The blank only adds HfO₂ to HfO₂, which should shift nothing, yet its vacuum step lies 0.41 ± 0.05 V from that of the stack with no layer, for an unknown cause. So the zero of these shifts is unsure by about that much, and those from the blank were mostly more negative than the measured ones.", "threshold_shift_of_all_cells_V": {"mean": -0.842, "standard_error": 0.06, "cells": 122, "mean_from_the_stack_with_no_layer": -0.416}, "r2SCAN": {"vacuum_step_hafnia_less_silica_eV": -1.113, "slab_gap_eV": 1.409, "highest_filled_state_shares": {"O": 0.94, "Si": 0.04, "Hf": 0.0, "Ca": 0.01, "Ce": 0.0}, "lowest_empty_state_shares": {"O": 0.04, "Si": 0.0, "Hf": 0.0, "Ca": 0.0, "Ce": 0.96}, "threshold_shift_V": -0.56, "largest_force_left_eV_per_angstrom": 0.067, "dopants": {"Ca": {"effective_coordination_number": 4.93, "oxygen_bond_angstrom": 2.356, "share_of_its_oxygens_on_Si": 0.58, "share_of_its_oxygens_on_Hf": 0.5}, "Ce": {"effective_coordination_number": 5.46, "oxygen_bond_angstrom": 2.259, "share_of_its_oxygens_on_Si": 0.23, "share_of_its_oxygens_on_Hf": 0.65}}, "Si_O_Si_bridges": 41, "oxygens_on_one_Si": 14, "O_O_bonds": 0}, "structure_from_the_learned_potentials": {"cell_angstrom": [10.5, 10.5, 30.0], "elements": "O O O O O Si Si O Si Si Si Si O O O O O O Si O O O Si O Si Si O Si Si O O O O O O Si O O O O Si O O O O Si Si Si O O O Si Si Si O O O O O O O Si O O O Si O O Si Si O O Hf O O O Hf Hf O O O O Hf O O Hf O O Hf O Hf O O O Hf O O O O O Hf Hf O O O O O O O Hf O O O O O O O Hf Hf Hf Hf O O O O O Hf O O Hf Hf O O Hf Hf O O Hf Hf O Hf Hf O O Ca O Ca O O O O Ce Ce O Ce O O Ca O O Ca O O O O O O Ce O Ce Ce O Ca Ca", "tags": "000111011101001011000011101100111010001100010100101011000010011110001111122112112121112111222211122221122222211211121122211122222212112112111221111111111111111111111111111111", "positions_angstrom": [[0.65, 7.372, 8.466], [7.923, 1.244, 8.694], [8.606, 9.774, 5.681], [0.521, 10.105, 15.349], [3.114, 0.039, 10.777], [8.297, 6.538, 9.655], [7.054, 9.508, 6.124], [7.406, 6.298, 10.972], [7.932, 2.859, 9.064], [7.759, 6.676, 12.515], [3.577, 5.791, 7.056], [6.037, 8.988, 13.31], [9.646, 9.429, 7.989], [1.666, 3.479, 5.129], [9.033, 7.962, 9.937], [0.365, 2.667, 7.227], [1.219, 3.871, 9.687], [2.689, 5.519, 11.028], [6.63, 6.561, 6.859], [2.725, 1.775, 6.751], [2.504, 6.864, 6.457], [7.392, 6.573, 8.304], [4.829, 10.194, 15.636], [5.654, 9.853, 16.976], [5.351, 3.39, 10.964], [6.426, 0.661, 8.432], [5.532, 0.369, 9.738], [10.242, 4.163, 10.338], [10.016, 9.482, 6.421], [9.395, 3.806, 5.356], [9.222, 2.952, 10.013], [9.512, 5.452, 9.662], [9.14, 7.439, 12.833], [0.58, 0.2, 6.238], [3.169, 10.182, 15.725], [1.262, 1.297, 7.24], [8.175, 3.65, 7.67], [7.003, 2.709, 5.43], [6.57, 3.45, 9.813], [3.935, 3.412, 10.04], [0.353, 3.848, 6.081], [1.536, 0.612, 8.669], [5.041, 6.431, 7.148], [3.325, 6.43, 13.236], [3.737, 4.37, 6.31], [3.359, 5.025, 12.477], [5.783, 1.675, 5.739], [3.136, 2.977, 5.745], [5.883, 2.243, 11.973], [4.432, 2.27, 5.012], [0.914, 1.322, 11.244], [7.929, 3.869, 6.083], [2.717, 4.493, 9.764], [1.606, 0.291, 10.254], [6.676, 9.743, 7.697], [6.801, 7.912, 5.954], [5.627, 1.62, 7.374], [6.175, 0.134, 5.298], [6.404, 7.432, 13.063], [0.434, 5.36, 6.697], [0.163, 8.031, 6.004], [10.307, 8.565, 9.177], [0.784, 9.303, 10.285], [4.925, 4.584, 12.067], [1.997, 9.098, 13.518], [0.928, 6.899, 6.91], [2.892, 5.455, 8.488], [7.207, 5.324, 5.972], [4.616, 9.842, 10.621], [1.949, 10.308, 14.58], [10.397, 4.194, 11.951], [2.464, 3.832, 13.088], [3.082, 2.405, 19.286], [1.461, 0.191, 22.975], [10.206, 8.296, 24.985], [5.286, 6.324, 18.984], [0.554, 2.437, 12.895], [3.209, 1.608, 23.458], [8.61, 1.121, 16.235], [7.429, 3.184, 15.027], [6.71, 0.238, 24.93], [4.951, 8.971, 19.466], [10.207, 6.856, 23.461], [3.035, 3.336, 17.486], [1.111, 8.742, 18.025], [8.454, 5.844, 20.87], [4.957, 7.971, 23.171], [4.747, 1.255, 19.092], [1.298, 0.012, 20.921], [1.348, 6.241, 19.067], [4.958, 9.444, 24.56], [8.469, 5.442, 22.976], [3.208, 0.238, 24.931], [8.455, 7.968, 23.174], [4.852, 0.102, 20.716], [9.016, 0.888, 19.095], [7.521, 9.142, 19.853], [6.704, 8.297, 24.988], [4.958, 2.722, 23.168], [6.709, 5.487, 24.93], [4.958, 4.193, 24.558], [10.198, 2.601, 19.424], [4.159, 4.096, 19.675], [10.211, 5.487, 24.935], [3.208, 5.489, 24.933], [3.209, 8.298, 24.986], [8.469, 0.191, 22.976], [1.46, 5.441, 22.976], [10.21, 0.236, 24.933], [9.303, 3.048, 16.192], [10.225, 9.395, 20.854], [8.458, 2.719, 23.173], [3.196, 6.346, 21.158], [10.258, 6.646, 21.401], [3.249, 1.404, 21.275], [1.457, 7.969, 23.174], [7.383, 9.82, 13.657], [4.214, 4.978, 17.612], [3.206, 6.858, 23.46], [6.706, 6.858, 23.461], [1.458, 9.443, 24.56], [8.432, 3.183, 18.182], [6.684, 6.748, 21.415], [9.773, 4.374, 20.348], [4.963, 0.195, 22.975], [10.21, 3.046, 24.982], [8.458, 9.442, 24.56], [6.706, 3.048, 24.984], [1.461, 2.719, 23.171], [1.46, 4.192, 24.56], [1.238, 5.334, 20.804], [3.21, 3.047, 24.985], [6.98, 4.534, 20.153], [7.452, 4.905, 18.108], [6.707, 1.609, 23.459], [10.187, 1.526, 21.313], [0.257, 2.413, 17.42], [8.461, 4.193, 24.56], [5.176, 5.434, 20.774], [6.67, 0.941, 21.284], [8.543, 0.008, 20.839], [10.209, 1.606, 23.458], [4.959, 5.444, 22.974], [2.906, 9.352, 20.786], [2.904, 7.404, 15.144], [1.932, 1.326, 14.015], [9.661, 9.52, 13.538], [5.417, 1.105, 15.114], [1.54, 3.473, 20.128], [8.937, 8.671, 17.2], [5.291, 9.818, 12.138], [10.2, 10.46, 17.369], [10.372, 6.97, 17.422], [0.162, 3.444, 14.708], [3.021, 7.879, 19.146], [5.025, 8.92, 14.594], [8.397, 6.55, 18.945], [2.639, 7.885, 11.568], [8.911, 5.094, 16.517], [6.552, 6.396, 16.678], [6.537, 1.6, 17.453], [9.335, 1.405, 13.18], [7.82, 5.331, 13.424], [5.917, 3.907, 17.276], [4.326, 8.353, 10.218], [1.403, 1.044, 19.197], [4.19, 4.931, 15.519], [7.155, 1.577, 13.625], [0.734, 6.697, 15.595], [6.28, 5.12, 15.008], [6.728, 8.256, 18.216], [3.362, 6.838, 17.308], [10.109, 5.562, 13.962], [2.52, 3.184, 15.305]]}, "structure_after_r2SCAN": {"cell_angstrom": [10.5, 10.5, 30.0], "elements": "O O O O O Si Si O Si Si Si Si O O O O O O Si O O O Si O Si Si O Si Si O O O O O O Si O O O O Si O O O O Si Si Si O O O Si Si Si O O O O O O O Si O O O Si O O Si Si O O Hf O O O Hf Hf O O O O Hf O O Hf O O Hf O Hf O O O Hf O O O O O Hf Hf O O O O O O O Hf O O O O O O O Hf Hf Hf Hf O O O O O Hf O O Hf Hf O O Hf Hf O O Hf Hf O Hf Hf O O Ca O Ca O O O O Ce Ce O Ce O O Ca O O Ca O O O O O O Ce O Ce Ce O Ca Ca", "tags": "000111011101001011000011101100111010001100010100101011000010011110001111122112112121112111222211122221122222211211121122211122222212112112111221111111111111111111111111111111", "positions_angstrom": [[0.65, 7.372, 8.466], [7.923, 1.244, 8.694], [8.606, 9.774, 5.681], [0.389, 10.084, 15.254], [3.09, 0.041, 10.772], [8.298, 6.532, 9.639], [7.054, 9.508, 6.124], [7.366, 6.263, 10.919], [7.933, 2.857, 9.063], [7.689, 6.636, 12.463], [3.577, 5.791, 7.056], [5.971, 8.942, 13.254], [9.646, 9.429, 7.989], [1.666, 3.479, 5.129], [9.022, 7.958, 9.936], [0.365, 2.667, 7.227], [1.234, 3.88, 9.679], [2.701, 5.539, 11.023], [6.63, 6.561, 6.859], [2.725, 1.775, 6.751], [2.504, 6.864, 6.457], [7.392, 6.573, 8.304], [4.699, 10.173, 15.54], [5.525, 9.855, 16.881], [5.36, 3.381, 10.989], [6.426, 0.661, 8.432], [5.52, 0.376, 9.727], [10.248, 4.173, 10.299], [10.016, 9.482, 6.421], [9.395, 3.806, 5.356], [9.245, 2.952, 9.979], [9.521, 5.462, 9.629], [9.069, 7.39, 12.761], [0.58, 0.2, 6.238], [3.038, 10.116, 15.622], [1.262, 1.297, 7.24], [8.175, 3.65, 7.67], [7.003, 2.709, 5.43], [6.586, 3.436, 9.843], [3.954, 3.437, 10.062], [0.353, 3.848, 6.081], [1.536, 0.612, 8.669], [5.041, 6.431, 7.148], [3.342, 6.411, 13.254], [3.737, 4.37, 6.31], [3.336, 5.016, 12.472], [5.783, 1.675, 5.739], [3.136, 2.977, 5.745], [5.847, 2.229, 12.003], [4.432, 2.27, 5.012], [0.854, 1.313, 11.188], [7.929, 3.869, 6.083], [2.729, 4.502, 9.768], [1.584, 0.274, 10.243], [6.676, 9.743, 7.697], [6.801, 7.912, 5.954], [5.627, 1.62, 7.374], [6.175, 0.134, 5.298], [6.329, 7.381, 13.012], [0.434, 5.36, 6.697], [0.163, 8.031, 6.004], [10.299, 8.557, 9.174], [0.772, 9.289, 10.282], [4.928, 4.584, 12.112], [1.852, 9.054, 13.418], [0.928, 6.899, 6.91], [2.892, 5.455, 8.488], [7.207, 5.324, 5.972], [4.576, 9.83, 10.552], [1.814, 10.262, 14.486], [10.374, 4.211, 11.913], [2.438, 3.799, 13.011], [2.753, 2.296, 19.144], [1.113, 0.064, 22.825], [9.857, 8.169, 24.835], [4.864, 6.282, 18.888], [0.455, 2.414, 12.822], [2.86, 1.48, 23.308], [8.389, 1.1, 15.953], [7.277, 3.26, 14.928], [6.361, 0.111, 24.78], [4.655, 8.921, 19.267], [9.858, 6.729, 23.312], [2.752, 3.236, 17.35], [0.886, 8.669, 17.904], [8.12, 5.744, 20.724], [4.608, 7.844, 23.021], [4.428, 1.168, 18.96], [0.992, -0.126, 20.782], [1.05, 6.145, 18.937], [4.609, 9.317, 24.41], [8.12, 5.315, 22.826], [2.859, 0.111, 24.781], [8.106, 7.841, 23.024], [4.517, 0.003, 20.57], [8.606, 0.79, 18.922], [7.199, 8.986, 19.79], [6.355, 8.169, 24.838], [4.609, 2.595, 23.018], [6.361, 5.36, 24.78], [4.61, 4.066, 24.409], [9.876, 2.486, 19.31], [3.854, 3.966, 19.55], [9.862, 5.36, 24.785], [2.86, 5.362, 24.783], [2.86, 8.171, 24.836], [8.12, 0.064, 22.826], [1.112, 5.314, 22.826], [9.862, 0.109, 24.783], [9.161, 2.992, 16.052], [9.901, 9.298, 20.645], [8.11, 2.592, 23.023], [2.856, 6.227, 21.02], [9.922, 6.538, 21.246], [2.901, 1.291, 21.121], [1.109, 7.842, 23.025], [7.323, 9.757, 13.6], [3.965, 4.845, 17.508], [2.858, 6.731, 23.31], [6.357, 6.731, 23.312], [1.11, 9.316, 24.411], [8.206, 3.078, 17.993], [6.342, 6.621, 21.264], [9.438, 4.276, 20.18], [4.614, 0.068, 22.825], [9.861, 2.919, 24.832], [8.11, 9.315, 24.41], [6.358, 2.921, 24.834], [1.112, 2.592, 23.021], [1.112, 4.065, 24.41], [0.904, 5.232, 20.668], [2.862, 2.92, 24.835], [6.662, 4.468, 19.925], [7.261, 4.81, 17.92], [6.359, 1.482, 23.31], [9.844, 1.406, 21.154], [0.001, 2.25, 17.317], [8.113, 4.066, 24.41], [4.843, 5.322, 20.64], [6.335, 0.844, 21.126], [8.211, -0.102, 20.691], [9.861, 1.479, 23.309], [4.611, 5.316, 22.824], [2.611, 9.23, 20.646], [2.64, 7.42, 15.079], [1.835, 1.257, 13.881], [9.614, 9.462, 13.399], [5.226, 1.097, 14.997], [1.208, 3.373, 19.969], [8.679, 8.63, 17.121], [5.229, 9.739, 12.07], [9.965, 10.378, 17.264], [10.115, 6.896, 17.31], [0.097, 3.394, 14.646], [2.758, 7.743, 19.015], [4.944, 8.892, 14.522], [8.102, 6.482, 18.802], [2.654, 7.874, 11.517], [8.864, 5.042, 16.469], [6.355, 6.282, 16.542], [6.406, 1.529, 17.536], [9.26, 1.382, 13.106], [7.736, 5.295, 13.37], [5.681, 3.814, 17.206], [4.262, 8.366, 10.084], [1.069, 0.914, 19.064], [4.033, 4.758, 15.394], [7.105, 1.51, 13.691], [0.493, 6.778, 15.45], [6.006, 5.105, 14.772], [6.44, 8.142, 18.106], [3.074, 6.674, 17.134], [10.004, 5.519, 13.907], [2.517, 3.012, 15.154]]}, "run_times": ["melt and quench of 2 cells with the learned potential PET-MAD, 64 runs (174 atoms): 2,897 to 6,172 s each on 4 vCPUs (AMD EPYC, Intel Xeon).", "r²SCAN relaxation, 128 runs (174 atoms): 492 to 6,508 s each on 16 vCPUs (AMD EPYC, Intel Xeon).", "HSE06 single point, 3 runs (174 atoms): 1,021 to 1,399 s each on 16 vCPUs (Intel Xeon)."]}